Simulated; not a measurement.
{"formula": "Ti3Nb2Zn3", "space_group": "Immm", "property": "magnetic moments under pressure", "method": {"name": "r²SCAN, from cells of slightly less and more volume with the shape and atoms relaxed, at 0 K", "program": "dft", "known_error": "In our tests of r²SCAN on three strongly magnetic metals, the net moment's fall with pressure was within 12% of the measured one in two of them, but three times too small in YFe₂, and in 29 crystals whose d ln m/d ln V was 1 or more, another meta-GGA found no magnetic order in half, and typically differed by a factor of two in the rest."}, "notes": ["The remaining notes are on the crystal's structure and ground state.", "r²SCAN can give a metal moments that are too large, or that the real one lacks, and can choose the wrong order."], "caution": "The crystal's structure or ground state is in some doubt; see the notes after the results.", "structure": {"cell": {"a": 4.004, "b": 3.872, "c": 16.687}, "sites": [["Ti", "2a", 0, 0, 0], ["Ti", "4j", 0.5, 0, 0.1175], ["Nb", "4i", 0, 0, 0.2465], ["Zn", "2c", 0.5, 0.5, 0], ["Zn", "4j", 0.5, 0, 0.3761]], "relaxed_in": "r²SCAN", "starting_structure": "a calculated one from the Alexandria database"}, "values": {"log_moment_slope_with_log_volume": 1.57, "hydrostatic_bulk_modulus_GPa": 126}, "ground_state": {"method": "r²SCAN", "program": "dft", "energy_above_hull_meV_per_atom": 60, "magnetic_order": "antiferromagnetic", "kind_of_order_is_decided_in_this_method": false}, "notes_on_the_results": {"notes": ["With 2% less and more volume (steps of 0.02 in ln V), and the shape and atoms relaxed, in the same magnetic order, the pressure changes by +2.62 and −2.42 GPa, which is a bulk modulus of 126 GPa. Each 1% of volume changes a by 0.48%, b by 0.09% and c by 0.43%.", "The integral of the spin density's size, which is 0.37 μB per atom, changes by −3.03% when squeezed and by +3.26% when stretched, so d ln m/d ln V is 1.57.", "The remaining notes are on the crystal's structure and ground state.", "The magnetic order is undecided, since the lowest states are too close to rank with confidence."]}, "run_times": {"this_property": ["r²SCAN relaxation in a fixed cell, 9 runs (16 atoms, 405 k-points, spin-polarised): from 25 s (2 steps) to 73 s (3 steps) on 16 vCPUs, summing to 6.1 min."]}}